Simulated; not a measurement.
{"formula": "WSi2", "space_group": "P6_222", "property": "point defect", "of": {"defect": "N on Si's site"}, "method": {"name": "HSE06 supercell at one k-point, with the atoms held where r²SCAN left them after a search in PBEsol, and corrected for its size", "program": "VASP 6.6.1, with our DFT code for the band gap and the permittivities, and pydefect 0.10.1 for the correction", "known_error": "Twenty donors' levels were 0.13 eV from measured ones on average, but the eight deeper than 0.1 eV were 0.3 off and the worst 1.2."}, "notes": ["Charges from +1 to −3 were calculated, in a supercell of 72 atoms whose images lie 10.3 Å apart. There, at one mean-value k-point, away from Γ, VASP relaxed 17 defect structures with PBEsol, and then, with r²SCAN, the best at each charge that the defect held. A relaxation stops, often at its first step in the second functional, once it is predicted to gain under 4 meV more in the first or 8 meV in the second, and that gain is counted. One that runs out of steps may have up to 50 meV left. The size correction (after Kumagai and Oba) uses a static permittivity of 48 to 52 by axis.", "Only the nearest neighbours are listed, so longer bonds may be left out.", "The remaining notes are on the crystal's structure and ground state.", "A real form can lie above another if it is made at high pressure or temperature. DFT can also misrank two forms, as r²SCAN puts rutile above anatase, and hcp Co above bcc.", "In an intermetallic compound, boride, carbide or silicide of a transition metal, the gap in r²SCAN can be too wide as well as too narrow."], "caution": "Some of these results are doubtful; see the notes after them.", "values": {"host_band_gap_eV": 0.44}, "structure": {"cell": {"a": 4.58, "c": 6.609}, "sites": [["W", "3c", 0.5, 0, 0], ["Si", "6i", 0.1636, 0.3272, 0]], "relaxed_in": "r²SCAN", "starting_structure": "a calculated one from the Materials Project"}, "ground_state": {"method": "r²SCAN", "program": "our DFT code", "energy_above_hull_meV_per_atom": 72, "magnetic_order": "none"}, "notes_on_the_results": {"notes": ["VASP then ran HSE06 on three of the defect's structures and on the perfect cell, with the atoms held. Those are the states that were stable in r²SCAN or might become so, and the hybrid hasn't tested any other charge. The valence-band top is the perfect cell's highest level, moved by r²SCAN's step from its k-point to the true top, and the gap of 0.4 eV is HSE06's by our DFT code. These values leave out spin–orbit coupling, which narrows the ground state's gap by 0.02 eV.", "As the Fermi level rises through the gap, the defect's charge seems to go from 0 to −1, then −3. (0/−1) isn't settled: at a charge of 0, not every starting structure settled in the search for a distortion that traps its hole. (−1/−3) isn't settled: at a charge of −2, its hole might trap itself in so polar a crystal, and no distortion that would trap it was calculated. Whatever that state's energy, the charges −1 and −3 cross 0.27 eV above the valence-band top and 0.17 eV below the conduction-band bottom. The charge of −1 may not be stable at all, since the state at a charge of −2 may lie lower. It isn't known whether the defect can turn positive.", "Counting from the valence-band top, the study from r²SCAN's energies, in the same gap, has (0/−1) not settled; (−1/−3) unsettled at 0.32 eV. Not all of that study's levels are settled.", "At a charge of −1, it has 1 Si at 1.72 Å and 3 W at 2.01 to 2.23 Å, where Si had 5 Si at 2.56 to 2.67 Å and 5 W at 2.58 to 2.67 Å, and lies 1.2 Å off the site. At a charge of −3, it has 3 Si at 1.77 to 2.41 Å and 2 W at 2.01 to 2.23 Å, where Si had 5 Si at 2.56 to 2.67 Å and 5 W at 2.58 to 2.67 Å, and lies 1.6 Å off the site.", "In HSE06 some of the charge is in a band at a charge of 0, so that state is left out.", "These further numbers aren't settled. A state at a charge of 0 isn't counted, since some of the charge is in a band. If it is counted, then by HSE06's own states, at 0, −1 and −3, (0/−1) lies 0.10 eV inside the valence band. The energy of so spread a hole depends on the cell. At its one k-point, the perfect crystal's highest filled level lies 0.35 eV below the valence-band top, and the hole gains up to 0.14 eV by exchange with itself.", "The study in r²SCAN has this doubt. By a count of its electrons it could be a donor, but no run at a positive charge gave a state that is counted. r²SCAN's valence band lies above HSE06's, and may cover a donor level. So any level near that band may be wrong, and a positive charge may be stable.", "The remaining notes are on the crystal's structure and ground state.", "The crystal lies 72 meV per atom above another structure of this formula, a measured one (COD 1532195) in space group I4/mmm."]}, "run_times": {"this_property": ["Our DFT code, r²SCAN single point (9 atoms, 100 k-points): 5 s on 4 vCPUs (AMD EPYC).", "Our DFT code, HSE06 single point with band energies (9 atoms, 144 k-points, bands at 3 k-points): 39 s on 16 vCPUs (AMD EPYC).", "Our DFT code, r²SCAN single point with band energies (9 atoms, 245 k-points, bands at 4 k-points): 7 s on 4 vCPUs (AMD EPYC).", "Our DFT code, r²SCAN DFPT Γ-point phonons, permittivity and Born charges with their ground state (9 atoms, 245 k-points, 700-point k-mesh for the density and further k-points of its own for the field's response): 25 s on 16 vCPUs (AMD EPYC).", "pydefect, finite-size charge corrections, 20 runs: 2 to 3 s each on 4 vCPUs, summing to 45 s.", "Its runs, timed or not, include those on the perfect crystal, and the semilocal search for the defect's structures."]}}